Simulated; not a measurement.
{"formula": "PdTeI", "space_group": "P4_2/mmc", "property": "orbital make-up of the electronic states", "method": {"name": "r²SCAN+rVV10, with Löwdin's projections of the states", "program": "our DFT code", "known_error": "In our tests on 61 crystals, our DFT code and VASP agreed within 0.05 eV on a centre and 1 point on a share nine times in ten, but another choice of orbitals often changes a share by 10 to 60% of itself, and typically moves a centre by 0.1 eV, or by 0.3 for an early metal's d and 0.7 for a metal's p."}, "notes": ["Our DFT code projects the states on free atoms' orbitals, made orthogonal by Löwdin's method, and our own script averages over energy, so counts and shares are approximate.", "A shell's centre is the mean energy of the middle 80% of its filled states, over all its element's atoms, and its marks are the means around their 10% and 90% points. Its count includes its share of the bonds, so a formally empty shell has one too.", "Energies are from the Fermi level, and states are counted down to −12 eV, or −17 for Te 5s, Te 5p and I 5p. A shell may have gaps between its marks, so its centre is a mean and needn't be a level. Weight in a distant band can pull a mark far out, and the centre too.", "Densities of states are of both spins, and are converged to about 5%, except beside narrow peaks and in dips. Those at the Fermi level are averaged over about 0.1 eV, so beside a steep edge they take in its tail.", "The rest of the states lies in shells that aren't named, such as most elements' outer s, or in no orbital, as between the atoms. Most metals' empty p shells aren't projected on, so their neighbours' counts and shares take in part of that weight.", "These states are calculated without spin–orbit coupling, which would split I 5p and Te 5p."], "structure": {"cell": {"a": 7.873, "c": 5.675}, "sites": [["Pd", "4j", 0.2504, 0, 0], ["Te", "4l", 0.2171, 0, 0.5], ["I", "4k", 0.2418, 0.5, 0.5]], "relaxed_in": "r²SCAN+rVV10", "starting_structure": "a calculated one from the Materials Project"}, "values": {"filled_shells": {"Pd 4d": {"electrons_per_atom": 9.1, "centre_eV": -3.8, "lower_mark_eV": -5.4, "upper_mark_eV": -2.1}, "Te 5s": {"electrons_per_atom": 1.9, "centre_eV": -12.0, "lower_mark_eV": -13.1, "upper_mark_eV": -7.2}, "Te 5p": {"electrons_per_atom": 4.0, "centre_eV": -3.79, "lower_mark_eV": -5.9, "upper_mark_eV": -1.1}, "I 5p": {"electrons_per_atom": 5.2, "centre_eV": -3.01, "lower_mark_eV": -5.2, "upper_mark_eV": -1.4}}, "states_at_the_fermi_level_per_eV_per_atom": 0.31, "mean_states_per_eV_per_atom_in_ranges_from_the_fermi_level": {"−1.5 to 0 eV": 0.36, "−0.3 to 0 eV": 0.23, "0 to 0.3 eV": 0.49, "0 to 1.5 eV": 0.67}, "shares_at_the_fermi_level_percent": {"Te 5p": 51, "Pd 4d": 27, "I 5p": 16, "Te 5s": 1, "the rest": 5}, "states_at_the_fermi_level_per_eV_per_atom_of_its_element": {"Pd 4d": 0.25, "Te 5s": 0.013, "Te 5p": 0.48, "I 5p": 0.15}}, "ground_state": {"method": "r²SCAN+rVV10", "program": "our DFT code", "energy_above_hull_meV_per_atom": 0, "magnetic_order": "none"}, "notes_on_the_results": {"notes": ["Within 1.5 eV of the Fermi level the density of states, per eV and atom and averaged over about 0.1 eV, is highest (0.93) at −1.35 eV. Within 1.5 eV of the Fermi level it is lowest (0.031) at the upper end of that range."]}, "run_times": {"this_property": ["Our DFT code, r²SCAN+rVV10 single point with density of states (12 atoms, 150 k-points, 972-point k-mesh for the density of states): 36 s on 16 vCPUs (AMD EPYC)."]}}